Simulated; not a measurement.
{"material": "W(110) on VB(111) (CrB structure)", "family": "metal films on borides", "design": {"metal": "W(110)", "substrate": "VB(111)"}, "interface": "W(110) on VB(111) (CrB structure)", "metal_structure": "bcc", "model": "A clean film on a clean face, at 0 K. It is strained to a common cell with at least six of its atoms to a layer, and never to a smaller one or a multiple of that, even where the two lattices match, so it usually meets the face at many different sites. The work of adhesion is the work to part them, or twice the metal's surface energy if that is less. The contact angle follows from it by the Young–Dupré equation.", "method": "r²SCAN+rVV10 with PAW at 450 eV, in the DFT code. The learned potential PET-MAD searched for the face's reconstruction and the film's placing, and DFT relaxed the lowest that it found, with the ceramic's lower half held and the film's outer layers rigid. There is no dipole correction. Each material's crystal and surface energy, and an insulator's band edges, were calculated once beforehand, and aren't among this design's timed runs.", "check_against_measurements": {"summary": "The work of adhesion was compared with published wetting, mostly read at second hand (Samsonov 1973, Passerone 2006 and 2007, and others). Nearly all is of liquid drops, whose works were divided by 0.78, the median ratio of the liquids' measured tensions to the calculated surface energies. On 18 pairs, changes were 1.21 J/m² off, against 1.36 for predicting none. All 18 were calculated to wet fully, though 13 were measured at over 90°, perhaps on oxidised faces. Each value is then twice the metal's surface energy, whatever the substrate. With one disputed pair, Cu on TiB₂, the method is no better than predicting no change. The height is unchecked. Those pairs are all on TiB₂, ZrB₂ and HfB₂, so the other borides are unchecked, as are films of Sb, Bi and compounds.", "properties": {"work of adhesion": {"bar": "missed, with an error in a change of 1.21 J/m² where at most 0.45 was allowed, and 55% of signs right where 80% were needed", "least_change_taken_as_resolved": "1.3 J/m²"}}}, "work_of_adhesion_J_per_m2": 5.57, "work_to_part_J_per_m2": 5.57, "work_to_part_before_sides_relax_J_per_m2": 6.09, "work_to_part_by_PET_MAD_J_per_m2": 4.93, "given_back_as_sides_relax_J_per_m2": {"film": 0.2, "ceramic": 0.33}, "contact_angle_degrees": 65, "metal_surface_energy_J_per_m2": 3.91, "ceramic_surface_energy_mean_of_both_faces_J_per_m2": 3.82, "first_layer_above_highest_ceramic_atom_angstrom": 1.72, "first_layer_to_nearest_ceramic_atom": {"W–B": {"least_angstrom": 2.09, "mean_angstrom": 2.43, "film_atoms": 10, "film_atoms_near_the_least": 6, "near_means_within_angstrom": 0.35}, "W–V": {"least_angstrom": 2.44, "mean_angstrom": 2.64, "film_atoms": 10, "film_atoms_near_the_least": 8, "near_means_within_angstrom": 0.35}}, "in_the_top_angstrom_of_a_cell_of_the_bare_face": "2 B and 2 V", "area_angstrom2": 69.9, "film_principal_strains": [0.0385, -0.0472], "angle_as_laid_between_film_shortest_in_plane_bond_and_face_shortest_repeat_degrees": 38.2, "k_mesh": [3, 3, 1], "crystals": ["VB is indexed in Cmcm, with a = 3.025 Å, b = 7.993 Å, c = 2.954 Å, as DFT relaxed it. It started from the Crystallography Open Database's entry 2107291, which PET-MAD relaxed first."], "structure_relaxed_by_PET_MAD": {"cell_angstrom": [[-2.141, -8.181, 0.0], [7.476, -4.091, 0.0], [0.0, 0.0, 28.557]], "elements": ["B", "B", "B", "B", "V", "V", "V", "V", "V", "V", "V", "V", "B", "B", "B", "B", "B", "B", "B", "B", "V", "V", "V", "V", "V", "V", "V", "V", "B", "B", "B", "B", "B", "B", "B", "B", "V", "V", "V", "V", "V", "V", "V", "V", "B", "B", "B", "B", "B", "B", "B", "B", "V", "V", "V", "V", "V", "V", "V", "V", "B", "B", "B", "B", "B", "B", "B", "B", "V", "V", "V", "V", "V", "V", "V", "V", "B", "B", "B", "B", "W", "W", "W", "W", "W", "W", "W", "W", "W", "W", "W", "W", "W", "W", "W", "W", "W", "W", "W", "W", "W", "W", "W", "W", "W", "W", "W", "W", "W", "W", "W", "W", "W", "W", "W", "W", "W", "W", "W", "W"], "positions_angstrom": [[-1.04, -4.562, 5.5], [0.031, -0.472, 5.5], [3.233, -4.562, 5.5], [2.163, -8.653, 5.5], [2.108, -6.495, 5.672], [3.179, -2.404, 5.672], [6.382, -6.495, 5.672], [5.311, -10.585, 5.672], [0.04, -8.119, 6.098], [1.111, -4.029, 6.098], [4.313, -8.119, 6.098], [5.384, -4.029, 6.098], [-0.072, -5.905, 6.079], [0.999, -1.814, 6.079], [4.201, -5.905, 6.079], [3.131, -9.995, 6.079], [-0.992, -6.721, 7.49], [0.078, -2.63, 7.49], [3.281, -6.721, 7.49], [4.352, -2.63, 7.49], [-1.103, -4.514, 7.68], [-0.032, -0.424, 7.68], [3.17, -4.514, 7.68], [2.1, -8.605, 7.68], [1.102, -6.159, 8.067], [2.173, -2.068, 8.067], [5.376, -6.159, 8.067], [4.305, -10.249, 8.067], [-0.067, -8.035, 8.267], [1.004, -3.944, 8.267], [4.206, -8.035, 8.267], [5.277, -3.944, 8.267], [0.066, -4.767, 9.541], [1.136, -0.676, 9.541], [4.339, -4.767, 9.541], [3.268, -8.857, 9.541], [-1.104, -6.646, 9.714], [-0.034, -2.555, 9.714], [3.169, -6.646, 9.714], [4.24, -2.555, 9.714], [2.172, -4.202, 10.118], [1.104, -8.281, 10.121], [6.45, -4.2, 10.137], [5.377, -8.291, 10.153], [1.0, -6.078, 10.298], [2.065, -1.99, 10.275], [5.282, -6.088, 10.312], [4.216, -10.175, 10.314], [0.059, -6.889, 11.595], [1.132, -2.807, 11.578], [4.337, -6.906, 11.619], [3.274, -10.992, 11.605], [-0.035, -4.692, 11.778], [1.049, -0.6, 11.759], [4.261, -4.697, 11.768], [3.187, -8.787, 11.786], [2.168, -6.338, 12.172], [3.251, -2.23, 12.088], [6.431, -6.339, 12.226], [5.366, -10.417, 12.246], [2.065, -4.136, 12.3], [0.997, -8.2, 12.326], [6.336, -4.128, 12.36], [5.265, -8.22, 12.401], [1.163, -4.955, 13.679], [0.117, -9.027, 13.676], [5.449, -4.945, 13.736], [4.343, -9.074, 13.732], [0.002, -6.799, 13.846], [1.102, -2.754, 13.805], [4.245, -6.828, 13.901], [3.175, -10.961, 13.897], [-0.992, -4.34, 14.21], [0.148, -0.353, 14.053], [3.227, -4.36, 14.043], [2.165, -8.509, 14.136], [2.143, -6.273, 14.347], [3.212, -2.209, 14.112], [6.386, -6.224, 14.522], [5.306, -10.42, 14.562], [6.765, -17.176, 16.066], [5.705, -14.729, 16.308], [10.581, -19.273, 16.42], [9.537, -16.836, 16.317], [8.444, -14.423, 16.215], [7.317, -11.986, 16.251], [4.16, -17.703, 16.452], [12.141, -16.337, 16.316], [11.159, -13.85, 16.257], [7.9, -19.601, 16.343], [6.027, -18.663, 18.563], [4.98, -16.2, 18.599], [9.746, -20.703, 18.606], [8.667, -18.234, 18.566], [7.624, -15.793, 18.53], [6.574, -13.33, 18.55], [5.488, -10.891, 18.596], [11.366, -17.832, 18.598], [10.294, -15.361, 18.55], [9.231, -12.928, 18.558], [6.823, -17.22, 20.822], [5.756, -14.766, 20.822], [10.561, -19.265, 20.822], [9.494, -16.811, 20.822], [8.427, -14.357, 20.822], [7.36, -11.902, 20.822], [4.152, -17.629, 20.822], [12.165, -16.402, 20.822], [11.098, -13.948, 20.822], [7.89, -19.674, 20.822], [6.021, -18.652, 23.057], [4.954, -16.197, 23.057], [9.759, -20.697, 23.057], [8.692, -18.243, 23.057], [7.625, -15.788, 23.057], [6.558, -13.334, 23.057], [5.491, -10.88, 23.057], [11.363, -17.834, 23.057], [10.296, -15.379, 23.057], [9.229, -12.925, 23.057]]}, "structure_relaxed_by_DFT": {"cell_angstrom": [[-2.141, -8.181, 0.0], [7.476, -4.091, 0.0], [0.0, 0.0, 28.557]], "elements": ["B", "B", "B", "B", "V", "V", "V", "V", "V", "V", "V", "V", "B", "B", "B", "B", "B", "B", "B", "B", "V", "V", "V", "V", "V", "V", "V", "V", "B", "B", "B", "B", "B", "B", "B", "B", "V", "V", "V", "V", "V", "V", "V", "V", "B", "B", "B", "B", "B", "B", "B", "B", "V", "V", "V", "V", "V", "V", "V", "V", "B", "B", "B", "B", "B", "B", "B", "B", "V", "V", "V", "V", "V", "V", "V", "V", "B", "B", "B", "B", "W", "W", "W", "W", "W", "W", "W", "W", "W", "W", "W", "W", "W", "W", "W", "W", "W", "W", "W", "W", "W", "W", "W", "W", "W", "W", "W", "W", "W", "W", "W", "W", "W", "W", "W", "W", "W", "W", "W", "W"], "positions_angstrom": [[-1.04, -4.562, 5.5], [0.031, -0.472, 5.5], [3.233, -4.562, 5.5], [2.163, -8.653, 5.5], [2.108, -6.495, 5.672], [3.179, -2.404, 5.672], [6.382, -6.495, 5.672], [5.311, -10.585, 5.672], [0.04, -8.119, 6.098], [1.111, -4.029, 6.098], [4.313, -8.119, 6.098], [5.384, -4.029, 6.098], [-0.072, -5.905, 6.079], [0.999, -1.814, 6.079], [4.201, -5.905, 6.079], [3.131, -9.995, 6.079], [-0.992, -6.721, 7.49], [0.078, -2.63, 7.49], [3.281, -6.721, 7.49], [4.352, -2.63, 7.49], [-1.103, -4.514, 7.68], [-0.032, -0.424, 7.68], [3.17, -4.514, 7.68], [2.1, -8.605, 7.68], [1.102, -6.159, 8.067], [2.173, -2.068, 8.067], [5.376, -6.159, 8.067], [4.305, -10.249, 8.067], [-0.067, -8.035, 8.267], [1.004, -3.944, 8.267], [4.206, -8.035, 8.267], [5.277, -3.944, 8.267], [0.066, -4.767, 9.541], [1.136, -0.676, 9.541], [4.339, -4.767, 9.541], [3.268, -8.857, 9.541], [-1.104, -6.646, 9.714], [-0.034, -2.555, 9.714], [3.169, -6.646, 9.714], [4.24, -2.555, 9.714], [2.174, -4.198, 10.108], [1.108, -8.278, 10.114], [6.452, -4.195, 10.132], [5.379, -8.285, 10.148], [0.998, -6.073, 10.298], [2.06, -1.987, 10.271], [5.28, -6.085, 10.31], [4.215, -10.17, 10.313], [0.063, -6.888, 11.59], [1.134, -2.801, 11.572], [4.342, -6.9, 11.616], [3.279, -10.989, 11.606], [-0.038, -4.688, 11.775], [1.053, -0.598, 11.76], [4.265, -4.695, 11.762], [3.185, -8.786, 11.782], [2.173, -6.33, 12.156], [3.261, -2.224, 12.07], [6.437, -6.332, 12.212], [5.372, -10.408, 12.226], [2.064, -4.127, 12.274], [1.0, -8.191, 12.31], [6.339, -4.121, 12.352], [5.259, -8.209, 12.389], [1.178, -4.943, 13.671], [0.125, -9.015, 13.717], [5.447, -4.926, 13.8], [4.347, -9.066, 13.745], [0.014, -6.793, 13.844], [1.119, -2.762, 13.787], [4.256, -6.817, 13.88], [3.184, -10.949, 13.879], [-0.962, -4.338, 14.171], [0.17, -0.347, 14.024], [3.246, -4.353, 14.011], [2.177, -8.493, 14.11], [2.157, -6.263, 14.327], [3.233, -2.218, 14.08], [6.424, -6.238, 14.496], [5.311, -10.425, 14.538], [6.762, -17.175, 16.07], [5.715, -14.736, 16.28], [10.586, -19.314, 16.365], [9.532, -16.883, 16.27], [8.442, -14.451, 16.169], [7.328, -12.017, 16.21], [4.16, -17.72, 16.41], [12.123, -16.343, 16.276], [11.149, -13.855, 16.243], [7.915, -19.614, 16.316], [6.035, -18.68, 18.516], [4.983, -16.218, 18.552], [9.756, -20.719, 18.565], [8.676, -18.254, 18.527], [7.629, -15.814, 18.488], [6.568, -13.357, 18.505], [5.496, -10.91, 18.555], [11.366, -17.852, 18.552], [10.297, -15.382, 18.501], [9.234, -12.946, 18.514], [6.829, -17.242, 20.778], [5.762, -14.787, 20.778], [10.567, -19.287, 20.778], [9.5, -16.832, 20.778], [8.433, -14.378, 20.778], [7.366, -11.924, 20.778], [4.158, -17.65, 20.778], [12.171, -16.423, 20.778], [11.104, -13.969, 20.778], [7.896, -19.696, 20.778], [6.027, -18.673, 23.013], [4.96, -16.219, 23.013], [9.765, -20.718, 23.013], [8.698, -18.264, 23.013], [7.631, -15.81, 23.013], [6.564, -13.356, 23.013], [5.497, -10.901, 23.013], [11.369, -17.855, 23.013], [10.302, -15.401, 23.013], [9.235, -12.946, 23.013]]}, "run_times": ["search of a film's placings with PET-MAD (120 atoms): 88 s on 16 vCPUs (AMD EPYC).", "r²SCAN+rVV10 relaxation of a slab, 5 runs (40 to 120 atoms): 26 to 303 s each on 16 vCPUs (AMD EPYC, Intel Xeon)."]}